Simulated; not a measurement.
{"formula": "Sr2IrAuC", "space_group": "P4/mmm", "property": "Mössbauer parameters", "of": {"nucleus": "197Au"}, "method": {"name": "r²SCAN", "program": "dft", "known_error": "Those of linear gold(I) were 11 to 38% too small, and those of square-planar gold(III) up to 1.9 mm/s off, most of all where the measured one is near zero."}, "notes": ["Spin–orbit coupling is left out, which can move the gradients at and beside Ir and Au. In our tests it moved some heavy elements' by next to nothing, and Bi's in Bi₂Se₃ by over half.", "The line was fitted to shifts from −1.47 to +2.45 mm/s, so one outside that range may be further off."], "caution": "Some of these results are doubtful; see the notes after them.", "values": {"sites": {"Au": {"isomer_shift_mm_per_s": null, "quadrupole_splitting_mm_per_s": -0.07}}}, "structure": {"cell": {"a": 5.488, "c": 3.836}, "sites": [["Sr", "2e", 0, 0.5, 0.5], ["Ir", "1a", 0, 0, 0], ["Au", "1c", 0.5, 0.5, 0], ["C", "1b", 0, 0, 0.5]], "relaxed_in": "r²SCAN", "starting_structure": "a calculated one from the Alexandria database"}, "ground_state": {"method": "r²SCAN", "program": "dft", "energy_above_hull_meV_per_atom": 25, "magnetic_order": "none"}, "notes_on_the_results": {"notes": ["The parameters are for atoms at rest. Velocities are for the γ ray of 77.3 keV. The splitting has the sign of eQVzz, for the ground level's tabulated quadrupole moment Q of +547 mb (Stone, IAEA, INDC(NDS)-0833, 2021).", "At Au the isomer shift comes out as +7.26 mm/s.", "At Au, a coarser mesh of k-points changes the quadrupole splitting by 0.03 mm/s.", "So its gradient, in 10²¹ V/m², isn't given as a value: Vzz = −0.65 along c and η = 0.", "By Löwdin's projections in the DFT code, Au's d orbitals hold 9.75 electrons, and dxy + dx²−y² − (dxz + dyz)/2 − dz² is +0.01, with z along the axis of Vzz. These counts move charge from anions to cations, so they compare only between sites with like neighbours, and to about 0.03 electron. A positive imbalance makes Vzz more positive, but uneven p orbitals, which aren't counted, often outweigh it.", "The isomer shift is against a source in Pt, from the density at the nucleus by a straight line that is fitted to the measured shifts of 12 sites. It misses those by nearly a fifth of their range, so the shift isn't given as a value."]}, "run_times": {"this_property": ["r²SCAN single point with electric field gradients (5 atoms, 3,388 k-points): 44 s on 4 vCPUs (Intel Xeon).", "r²SCAN single point with electric field gradients on a coarser k-mesh as a check (5 atoms, 1,536 k-points): 21 s on 4 vCPUs (Intel Xeon).", "r²SCAN single point (5 atoms, 784 k-points): 15 s on 4 vCPUs (AMD EPYC).", "Together these used 5.3 vCPU-minutes."]}}